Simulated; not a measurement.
{"formula": "SrO", "space_group": "Pm-3m", "property": "quasiparticle band gap", "method": {"name": "G₀W₀ from r²SCAN, without phonons or spin–orbit coupling, but for the values that name the coupling", "program": "dft", "known_error": "In our tests on 25 oxides such as SnO₂, CaO and LaAlO₃, G₀W₀ from r²SCAN missed 12 measured band gaps by 0.4 eV on average, either way, and lay 0.3 above 13 edges of absorption."}, "notes": ["For the gap with spin–orbit coupling, each band edge is moved as the coupling moves it in r²SCAN.", "Excitons absorb light below this gap: by some tens of meV in a covalent semiconductor, by up to several tenths of an eV in an oxide, and by 1 to 4 eV where molecular ions or separate groups, such as NO₂⁻ or VO₄³⁻, hold them.", "The DFT code gives the quasiparticle levels, and our own scripts extrapolate them in plane waves and k-points and interpolate them onto a denser mesh of k-points."], "values": {"band_gap_eV": 5.05, "gap_type": "indirect", "valence_top_at": "M", "conduction_bottom_at": "Γ", "least_direct_gap_eV": 5.12, "least_direct_gap_at": "Γ", "numerical_error_eV": 0.06, "quasiparticle_weight_at_valence_top": 0.77, "quasiparticle_weight_at_conduction_bottom": 0.84, "gap_between_the_same_states_in_r²SCAN_eV": 3.31, "gap_between_the_same_states_with_bare_exchange_eV": 13.1, "band_gap_with_spin_orbit_eV": 5.05, "gap_type_with_spin_orbit": "indirect, but nearly direct", "least_direct_gap_with_spin_orbit_eV": 5.1}, "measured": ["Measured on SrO (Fm-3m): band gap 5.8 eV.", "Measured on SrO (Fm-3m): band gap 5.7 eV.", "Measured on SrO (phase not stated): smallest direct gap 5.79 eV (2 K, at X).", "Measured on SrO (NaCl structure, Fm-3m): smallest direct gap 5.79 eV (2 K, at X).", "Measured on SrO (NaCl type, Fm-3m): smallest direct gap 5.79 eV (single crystal, 2 K, direct gap at X point)."], "structure": {"cell": {"a": 3.103}, "sites": [["Sr", "1a", 0, 0, 0], ["O", "1b", 0.5, 0.5, 0.5]], "relaxed_in": "r²SCAN", "starting_structure": "a calculated one from the Open Quantum Materials Database"}, "ground_state": {"method": "r²SCAN", "program": "dft", "energy_above_hull_meV_per_atom": 381, "band_gap_eV": 3.31, "magnetic_order": "none"}, "notes_on_the_results": {"notes": ["On 256 k-points, with the screening and the empty bands cut off at 100 eV, G₀W₀'s gap is an unconverged 4.49 eV. Extrapolating the mesh, from 108 and 256 points, changes that by +0.02 eV. Extrapolating the basis, by runs with harder PAW files and cutoffs of up to 600 eV on a coarser mesh, changes it by +0.55 eV. The numerical error is about ±0.06 eV, mostly from the basis.", "Spin–orbit coupling changes r²SCAN's gap by under 0.02 eV.", "The remaining notes are on the crystal's structure and ground state.", "The crystal lies 381 meV per atom above another structure of this formula, a measured one (COD 7200689) in space group Fm-3m."]}, "run_times": {"this_property": ["G₀W₀@r²SCAN quasiparticle energies with their ground state, 6 runs (2 atoms): from 6 s (16 k-points, 76 bands, 100 eV screening cutoff) to 41 s (16 k-points, 1,005 bands, 600 eV screening cutoff) on 4 vCPUs (Intel Xeon), summing to 90 s.", "r²SCAN single point with band energies (2 atoms, 500 k-points, bands at 23 k-points): 5 s on 4 vCPUs (Intel Xeon).", "r²SCAN+SOC single point with band energies (2 atoms, 500 k-points, with a search for the band edges over many further k-points): 6 s on 4 vCPUs (Intel Xeon).", "Together these used 6.7 vCPU-minutes."]}}